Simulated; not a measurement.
{"formula": "BaV3O8", "space_group": "P2_1/m", "property": "surface energy and band edges", "of": {"face": "(1 0 0)", "termination": "2 O, with O at 0.64 Å beneath it as cut"}, "method": {"name": "r²SCAN+U (U = 1 eV on V) on a slab, with HSE06 for the band edges that are marked so", "program": "dft", "known_error": "Magnets with a gap are untested, and on ten faces of other crystals ionisation energies were on average 0.8 eV too low in r²SCAN and 0.4 eV off in HSE06, and up to 1.7 and 1.1 too low. No slab in those tests had a U."}, "notes": ["The slab was started in the crystal's magnetic order, and no other was tried at the face.", "The band edges are the crystal's own, and leave out the face's states in the gap.", "The moments are sizes, for each element's outermost atoms, however deep those lie. Each is within a sphere whose radius is about 0.4 of its atom's shortest bond, so a change in that bond at the face changes the value by that alone.", "The cut isn't flat, but goes round some atoms.", "The cut breaks 8.8 Ba–O (2.97 Å) and 8.8 V–O (1.99 Å) bonds per nm², for the two new faces together.", "In the slab's middle, the orbitals that have a U started from the crystal's own filling. Near its faces they went on from a thinner slab's, which had started from that too. The free atoms were slightly shaken. The outer ions' other fillings weren't searched, and one may lie lower.", "The slab is bare and stoichiometric. A learned potential (PET-OMat) chose its cut and starting positions, from which r²SCAN+U relaxed it, with its middle held. A reconstruction may have been missed.", "The remaining notes are on the crystal's structure and ground state.", "r²SCAN+U can choose the wrong magnetic order, or give one to a crystal that really has none.", "A U can give moments to a compound with one d electron that really has none, as it does the metal SrVO₃, and VO₂, whose ions really pair."], "caution": "Some of these results are doubtful; see the notes after them.", "structure": {"cell": {"a": 7.436, "b": 5.542, "c": 8.218, "beta": 107.2}, "sites": [["Ba", "2e", 0.2142, 0.25, 0.4021], ["V", "2e", 0.0715, 0.25, 0.8644], ["V", "2e", 0.5844, 0.25, 0.8175], ["V", "2e", 0.7055, 0.25, 0.2808], ["O", "2e", 0.1687, 0.25, 0.0697], ["O", "2e", 0.5668, 0.25, 0.0115], ["O", "2e", 0.819, 0.25, 0.813], ["O", "2e", 0.8271, 0.25, 0.4834], ["O", "4f", 0.1335, 0.5022, 0.7742], ["O", "4f", 0.4765, 0.003, 0.6995]], "relaxed_in": "r²SCAN+U (U = 1 eV on V)", "starting_structure": "a calculated one from the Materials Project", "slab": {"atoms": 96, "thickness_A": 28.4, "surface_cell": {"a": 5.54, "b": 8.22, "gamma": 90.0}}}, "values": {"surface_energy_J_per_m2": 0.69, "ionisation_energy_eV": 7.21, "electron_affinity_eV": 5.49, "ionisation_energy_hse06_eV": 8.29, "electron_affinity_hse06_eV": 5.24, "gap_at_face_eV": 1.12, "filled_surface_states_above_valence_top_eV": 0.61, "tensile_surface_stress_averaged_over_directions_N_per_m": 0.2, "outer_atoms_move_out_from_slab_middle_A": {"O": {"least": -0.06, "greatest": 0.05}}, "moment_within_spheres_of_topmost_atoms_μB": {"V": 0.01}, "their_moment_within_spheres_in_the_crystal_μB": {"V": 0.04}}, "ground_state": {"method": "r²SCAN+U", "program": "dft", "energy_above_hull_meV_per_atom": 0, "magnetic_order": "antiferromagnetic"}, "notes_on_the_results": {"notes": ["Relaxing moves O atoms by up to 1.5 Å, so the values are of a face that has rearranged, and may no longer end as it was cut.", "In HSE06 the crystal and the slab may have their open shells in different states, so its band edges are less sure."]}, "run_times": {"this_property": ["The learned potential PET-OMat, first guess at the structure, which DFT may not use (48 atoms): 13 s on 4 vCPUs (AMD EPYC).", "The learned potential PET-OMat, screening and relaxations of candidate slabs, 4 runs: from 3.2 min (at most 96 atoms, 1 face) to 16 min (at most 200 atoms, 8 faces) on 16 vCPUs, summing to 39 min.", "r²SCAN+U relaxation in a fixed cell, 9 runs (spin-polarised): from 7.5 min (48 atoms, 32 k-points, 7 steps) to 47 min (96 atoms, 6 k-points, cell with vacuum, 9 steps) on 16 vCPUs, summing to 3.4 h.", "r²SCAN+U relaxation in a fixed cell, 3 runs (144 atoms, spin-polarised, cell with vacuum): from 58 min (6 k-points, 6 steps) to 1.7 h (8 k-points, 6 steps) on 32 vCPUs, summing to 3.7 h.", "r²SCAN+U single point, 11 runs (spin-polarised): from 38 s (48 atoms, 24 k-points) to 12 min (96 atoms, 12 k-points, cell with vacuum) on 16 vCPUs, summing to 44 min.", "r²SCAN+U single point, 5 runs (spin-polarised, cell with vacuum): from 6.8 min (96 atoms, 8 k-points) to 28 min (144 atoms, 12 k-points) on 32 vCPUs, summing to 77 min.", "r²SCAN+U single point with band energies, 3 runs (144 atoms, spin-polarised, cell with vacuum): from 40 min (8 k-points, bands at 22 k-points) to 56 min (12 k-points, bands at 14 k-points) on 32 vCPUs, summing to 2.5 h.", "r²SCAN+U single point with band energies, 2 runs (12 k-points, spin-polarised): 28 s (48 atoms, bands at 1 k-point) and 37 min (96 atoms, bands at 29 k-points, cell with vacuum) on 16 vCPUs.", "HSE06 single point with band energies (48 atoms, 12 k-points, bands at 6 k-points, spin-polarised): 14 min on 32 vCPUs (AMD EPYC).", "HSE06 single point, 3 runs (96 atoms, 3 k-points, spin-polarised, cell with vacuum): 69 min to 1.9 h each on 32 vCPUs (AMD EPYC), summing to 4.3 h.", "HSE06 single point (48 atoms, 6 k-points, spin-polarised, cell with vacuum): 40 min on 16 vCPUs (AMD EPYC).", "Together these used 481 vCPU-hours.", "These runs were for 4 cuts of its faces together."]}}